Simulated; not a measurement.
{"formula": "CuMnO3F", "space_group": "Imma", "property": "surface energy and work function", "of": {"face": "(0 1 1)", "terminations": ["2 O, with Mn at 0.74 Å beneath it as cut", "F, with O at 0.27 Å beneath it as cut"]}, "method": {"name": "r²SCAN on a slab", "program": "dft", "known_error": "In our r²SCAN tests on four faces of Fe and Ni, work functions were 0.25 to 1.0 eV too low, and Fe's mean surface energy matched measurement; other magnets' are untested."}, "notes": ["The slab was started in the crystal's magnetic order, and no other was tried at the face.", "The surface stress is rough: in our test on one face of a metal, it went from 0.8 to 1.9 N/m with the mesh and the thickness.", "The moments are sizes, for each element's outermost atoms, however deep those lie. Each is within a sphere whose radius is about 0.4 of its atom's shortest bond, so a change in that bond at the face changes the value by that alone.", "The cut breaks 7.7 Cu–O (1.85 Å), 3.9 Mn–F (1.85 Å) and 3.9 Mn–O (1.90 Å) bonds per nm², for the two new faces together.", "The slab's two sides differ, so its energy and stress are their means, and any pair of numbers is in the order of the terminations.", "The slab's atoms weren't shaken in DFT, so any distortion that orders the orbitals at the face may have been missed. In our tests with a U on six faces whose ions have a choice of orbitals, shaking lowered two surface energies, by 12 and 23%.", "The slab is bare and stoichiometric. A learned potential (PET-OMat) chose its cut and starting positions, from which r²SCAN relaxed it, with its middle held. A reconstruction may have been missed, and no other thickness was tried.", "The remaining notes are on the crystal's structure and ground state.", "r²SCAN binds monovalent Cu in oxides too weakly against divalent Cu and the metal, by about 0.1 eV for each Cu atom in our test against measurement. So it makes Cu₂O unstable against CuO and Cu, though the real one is stable.", "Without a U, r²SCAN can turn an insulating oxide or halide with moments into a metal.", "r²SCAN can give a metal moments that are too large, or that the real one lacks, and can choose the wrong order."], "caution": "Some of these results are doubtful; see the notes after them.", "structure": {"cell": {"a": 5.851, "b": 6.043, "c": 6.445}, "sites": [["Cu", "4c", 0.25, 0.25, 0.25], ["Mn", "4e", 0, 0.25, 0.7233], ["O", "4e", 0, 0.25, 0.4291], ["O", "8g", 0.25, 0.5555, 0.25], ["F", "4e", 0, 0.25, 0.01]], "relaxed_in": "r²SCAN", "starting_structure": "a calculated one, made by putting other elements into a structure from the Materials Project or the Crystallography Open Database and relaxing it with the learned potential PET-OMat", "slab": {"atoms": 48, "thickness_A": 17.6, "surface_cell": {"a": 5.29, "b": 5.3, "gamma": 112.9}}}, "values": {"mean_surface_energy_J_per_m2": 1.11, "work_function_eV": [7.28, 7.88], "mean_tensile_surface_stress_averaged_over_directions_N_per_m": 1.7, "outer_atoms_move_out_from_slab_middle_A": [{"O": 0.04}, {"F": 0.07}], "moment_within_spheres_of_topmost_atoms_μB": [{"Mn": 2.32}, {"Mn": 2.29}], "their_moment_within_spheres_in_the_crystal_μB": [{"Mn": 2.38}, {"Mn": 2.38}]}, "ground_state": {"method": "r²SCAN", "program": "dft", "energy_above_hull_meV_per_atom": 105, "magnetic_order": "antiferromagnetic"}, "notes_on_the_results": {"notes": ["In r²SCAN+U (U = 1.7 eV on Mn) the crystal is a metal. Here it's relaxed and cut without the U, which our slabs keep only for closed shells, or for magnets with a clear gap. The slab's d or f electrons may still have settled in other orbitals than the crystal's, which isn't checked directly.", "Another cut of this face gives 1.28 J/m², as the mean of its two sides."]}, "run_times": {"this_property": ["The learned potential PET-OMat, first guess at the structure, which DFT may not use (24 atoms): 10 s on 4 vCPUs (Intel Xeon).", "The learned potential PET-OMat, screening and relaxations of candidate slabs, 4 runs: from 96 s (at most 96 atoms, 1 face) to 3.3 min (at most 96 atoms, 9 faces) on 16 vCPUs (AMD EPYC), summing to 9.6 min.", "r²SCAN relaxation in a fixed cell, 4 runs (spin-polarised, cell with vacuum): from 4.7 min (48 atoms, 49 k-points, 7 steps) to 33 min (72 atoms, 28 k-points, 19 steps) on 16 vCPUs (Intel Xeon), summing to 78 min.", "r²SCAN single point, 8 runs (spin-polarised): from 2.5 min (24 atoms, 968 k-points) to 17 min (96 atoms, 70 k-points, cell with vacuum) on 16 vCPUs, summing to 62 min.", "Together these used 40 vCPU-hours.", "These runs were for 4 cuts of its faces together."]}}